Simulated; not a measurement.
{"fragment": "Zn(C2H5)2", "formula": "ZnC4H10", "covered_by": "O*, 12 in the cell, or 10.7 a nm²", "face": "Mo(110)", "about": "Part of a network of reactions for the thermal atomic layer deposition of Mo on itself. The slab was cut from the crystal at rev-vdW-DF2's lattice (a = 3.149 Å), and is 6.7 Å thick, with its lowest 50% of atoms held. In rev-vdW-DF2's tests of this slab with Cl, CO and an adatom, a finer k-mesh than the energies' moved an energy of adsorption by up to 0.03 eV (1.5%), a wider cell (where the site was the same) by 0.02 eV (0.8%), and more held layers by 0.02 eV (0.9%), where the percentages are of those energies' mean size. ", "method": "Plane-wave PAW DFT in our DFT code. rev-vdW-DF2 made the structures and vibrations, from starts that learned potentials proposed, and r²SCAN+rVV10, optB88-vdW and RPBE are single points on those structures. optB88-vdW is close kin to rev-vdW-DF2, so their agreement shows little. RPBE has no dispersion, so it binds large fragments too weakly, to the slab and to each other. A star marks what is adsorbed. Energies are electronic, with no zero-point energy unless they say so. PET-MAD ran with D3 dispersion. The slab is Mo64, with its lowest 32 atoms held, in a cell of 1.12 nm² by 25 Å, with a dipole correction. Its k-mesh is 2×2 shifted for structures and 3×3 for energies, which are extrapolated from a Gaussian smearing of 0.2 eV. Each energy had a search for lower electronic states. rev-vdW-DF2's also tested for a magnet, and the other methods have spin only where it found one. In a bond or a structure the slab's atoms are marked (s) and the layer's (l), and z is from the slab's highest atom under the layer alone. Atoms count as bonded within 1.22 times the sum of their covalent radii plus 0.1 Å, and hollows of different stacking aren't told apart. Wavenumbers are with the slab held still, so by the reduced mass the stretch of a bond to one of its atoms is too low, by up to about half where that atom is much the lighter. The layer is held still too, so the stretch of a heavy atom's bond to one of its light atoms can be several times too low. The layer's copies are spectators, and whatever the equation names is added to them. Every structure has that same count, which stay whole on the slab but are arranged anew, and its energy is taken against the layer alone, as its own search arranged it, which needn't be the lowest way. What is added can squeeze the spectators into the rest of a small cell, which can cost more than on a wide face at this coverage. Only a metal atom that is added, bare or in a complex, may bond to spectators, and not if one of its ligands is their like. Any other bond to one counts as another species, and so as another step. Whether such a layer would form, or last at a process's temperature, isn't tested here.", "the_layer_alone_in_rev-vdW-DF2": {"copies_by_their_bonds": {"O to 3 Mo": 11, "O to 4 Mo": 1}}, "known_errors": ["Against 9 binding energies of H, O and small molecules on Ru, Rh and Ir, derived from measurements, the mean absolute error was 0.33 eV (29% of the mean size) in rev-vdW-DF2, 0.49 (43%) in r²SCAN+rVV10, 0.33 (29%) in optB88-vdW and 0.29 (25%) in RPBE. In rev-vdW-DF2, all of them were too strong. RPBE's error is mostly that of NH₃ and two alkanes, which it binds too weakly or not at all. In rev-vdW-DF2, 7 differences between them of over 0.2 eV (0.61 on average) were 25% off, and 100% had the right sign. So rev-vdW-DF2 missed our pass mark (0.2 eV and 25%, with differences under 50% off and 85% right in sign). Trends between faces are barely tested. No measured case had a halogen, a precursor or a large ligand, or was on Mo or a compound.", "In all 26 whole reactions that were checked against tabulated enthalpies (of metal halides, carbonyls and RuO₄), all four methods put the way from the gaseous precursor to the film too far uphill, by a mean 1.6 to 1.9 eV a molecule (47% to 57% of the mean size). Their spread doesn't show this error, and how it's shared among the steps is unknown.", "That check is of clean faces. Among spectators only two values were checked, water's binding among O on Ru and CO's barrier to burning among O on Rh (with 0.44 of a layer, against the measured 0.5), and the mean absolute error was 0.18 eV (20% of the mean size) in rev-vdW-DF2, 0.33 (37%) in r²SCAN+rVV10, 0.18 (21%) in optB88-vdW and 0.27 (30%) in RPBE. These are too few for a pass.", "A lower arrangement may exist. A fragment that is no step's reactant has seldom had such a start.", "Of 161 random states and tops on covered faces, a search twice as long from another seed found one lower by over 0.1 eV for 29 (18%), by 1.12 eV at most, and only a higher one for 25. It found one for 1 of the 2 that had none.", "In 14 random cases with no spin in the narrower cells, VASP's r²SCAN+rVV10 gave the saddles' heights over their two ends within 0.008 eV of this program's on average (1.0% of their mean size), and 0.04 eV at worst."], "search": "The learned potential PET-MAD relaxed 56 starts, and then 32 changes to the lowest. The starts brought the free molecule down onto the layer or into a hole in it, or took its poses from the clean face, so a lower form may lie behind a barrier. Some were set aside, as it broke up (5 starts). Another learned potential relaxed the lowest again. DFT relaxed 6 of the proposed structures.", "reaction": "Zn(C2H5)2(g) → Zn(C2H5)2*", "its_energy_eV": {"covered": {"rev-vdW-DF2": -1.16, "r²SCAN+rVV10": -1.4, "optB88-vdW": -1.21, "RPBE": 0.33, "range": "1.73 eV, 169% of their mean size (0.24 eV without RPBE)", "signs": "differ, but only by RPBE's"}, "clean": {"rev-vdW-DF2": -1.69, "r²SCAN+rVV10": -2.01, "optB88-vdW": -1.71, "RPBE": -0.44}}, "rise_from_the_clean_face_eV": {"rev-vdW-DF2": 0.53, "r²SCAN+rVV10": 0.61, "optB88-vdW": 0.5, "RPBE": 0.77, "range": "0.27 eV, 45% of their mean size (0.11 eV without RPBE)", "signs": "agree"}, "entrance": "PET-MAD pressed the molecule through the layer onto the slab and lifted it off in several ways, and DFT relaxed only the highest point of the lowest one or two, with the height of its centre held and springs that keep its bonds from stretching far, which can raise it. A point whose layer then moved by over 0.8 Å is passed over, so the easiest way in may be lower. It lay 3.0 Å from the slab, and at -0.42 eV against the free molecule in rev-vdW-DF2. So no clear barrier over the gas was seen, but the potential may hide one further in. The layer moved by up to 0.3 Å in that relaxation, so a point further in may lie higher.", "in_rev-vdW-DF2": {"bonded": "Zn to 4 Mo; C to 1 Mo; H to 1 Mo", "bonded_on_the_clean_face": "Zn to 4 Mo; C to 1 Mo; H to 1 Mo", "bonds_to_the_slab_Å": {"Zn1–Mo(s)": [2.75, 2.81, 2.86, 2.97], "C9–Mo(s)": [2.41], "H11–Mo(s)": [2.06]}, "own_bonds_Å": {"Zn1–C2": 1.99, "C2–C5": 1.52, "Zn1–C9": 2.13, "C9–H11": 1.15, "C9–C12": 1.52}, "bader_charge_e": 0.06, "bader_charges_e": {"Zn1": 0.49, "C2": -0.24, "C5": 0.03, "C9": -0.36, "C12": 0.03}, "work_function_eV": {"the_layer_alone": 5.94, "with_it": 5.29}, "wavenumbers_cm-1": "34 60 68 99 101 111 115 148 163 215 219 234 290 374 476 511 641 881 893 927 968 987 990 1104 1141 1198 1207 1317 1361 1368 1400 1426 1431 1435 1439 2425 2911 2926 2932 2940 2971 2990 3007 3019 3026", "to_the_nearest_spectators_Å": ["H15–O(l) 2.56", "Zn1–O(l) 2.99", "H11–O(l) 3.09"], "structure_Å": "Zn1 0.00 0.00 2.03; C2 -0.77 0.96 3.60; H3 -1.75 1.35 3.30; H4 -0.93 0.14 4.33; C5 0.16 2.04 4.12; H6 0.33 2.83 3.38; H7 -0.28 2.53 5.01; H8 1.14 1.65 4.43; C9 1.35 -1.60 2.42; H10 2.02 -0.94 3.00; H11 2.11 -2.20 1.81; C12 0.58 -2.58 3.29; H13 1.25 -3.36 3.69; H14 0.14 -2.06 4.15; H15 -0.23 -3.10 2.76; Mo(s) -0.98 -1.27 -0.21; Mo(s) -1.68 1.36 0.00; Mo(s) 1.61 -1.27 0.04; Mo(s) 1.07 1.39 -0.16; O(l) -1.48 -4.60 1.11; O(l) 2.76 0.25 0.91; O(l) 3.90 -4.62 1.08"}, "doubts": ["Some of these results are doubtful; see the notes after them."], "notes_on_the_results": {"doubts": ["In rev-vdW-DF2 2 of 6 starts of Zn(C2H5)2* didn't stay as they were. The lowest of those became Zn(C2H5)* + C2H5*, 0.39 eV below the given state, which may be short-lived.", "In rev-vdW-DF2 1 of 5 starts of Zn(C2H5)2* on the clean face didn't stay as they were. The lowest of those became Zn(C2H5)* + C2H5*, 0.85 eV below the given state, which may be short-lived.", "On PET-MAD 19 of 112 starts of Zn(C2H5)2* on the clean face broke up, so it may split as it lands. Its state is only the lowest that stayed whole."]}, "run_times": ["a search for a fragment's layers with the learned potential PET-MAD (89 atoms): 1,288 s on 16 vCPUs (AMD EPYC).", "anneals by molecular dynamics, and relaxations with a learned potential, and not DFT (76 atoms): 125 s on one shared H100.", "relaxations with a learned potential, and not DFT, 2 runs (76 to 91 atoms): 2 to 6 s each on one shared H100.", "rev-vdW-DF2 relaxation of a slab in our DFT code, 11 runs (76 to 91 atoms): 40 to 1,340 s each on 16 vCPUs (AMD EPYC, Intel Xeon).", "rev-vdW-DF2 single point on a slab in our DFT code, with a search for lower electronic states, 8 runs (76 to 91 atoms): 20 to 1,005 s each on 16 vCPUs (AMD EPYC, Intel Xeon).", "a search for a fragment's poses with the learned potential PET-MAD (79 atoms): 769 s on 16 vCPUs (AMD EPYC).", "a search for a fragment's poses among spectators with the learned potential PET-MAD (91 atoms): 928 s on 16 vCPUs (Intel Xeon).", "r²SCAN+rVV10 single point on a slab in our DFT code, with a search for lower electronic states, 4 runs (76 to 91 atoms): 150 to 446 s each on 16 vCPUs (AMD EPYC, Intel Xeon).", "optB88-vdW single point on a slab in our DFT code, with a search for lower electronic states, 4 runs (76 to 91 atoms): 59 to 167 s each on 16 vCPUs (AMD EPYC, Intel Xeon).", "RPBE single point on a slab in our DFT code, with a search for lower electronic states, 4 runs (76 to 91 atoms): 35 to 107 s each on 16 vCPUs (AMD EPYC, Intel Xeon).", "rev-vdW-DF2 force constants of an adsorbate by finite differences in our DFT code, 3 runs (91 atoms): 573 to 673 s each on 16 vCPUs (AMD EPYC).", "rev-vdW-DF2 relaxation with a molecule's height held in our DFT code, with the learned potential PET-MAD choosing the steps, 2 runs (91 atoms): 133 to 158 s each on 16 vCPUs (AMD EPYC)."]}